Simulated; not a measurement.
{"formula": "Nb12GaSn3", "space_group": "Pmmm", "property": "plasma frequency and Fermi velocity", "method": {"name": "r²SCAN", "program": "The DFT code and BoltzTraP2 26.3.1", "known_error": "In our tests on 28 metals, its plasma frequencies missed the measured ones by 13% in the median and were mostly too high, most of all in the magnets Fe and FeSn, at 1.7 and 2.6 times the measured."}, "notes": ["BoltzTraP2 interpolated the bands from 2197 irreducible k-points. The sums over the Fermi surface are at 300 K, without spin–orbit coupling. The plasma frequency is Drude's, unscreened. All electrons are taken to have one mean free path λ, which isn't calculated. Correlations that make electrons heavier are left out."], "structure": {"cell": {"a": 5.277, "b": 5.271, "c": 10.526}, "sites": [["Nb", "2i", 0.2623, 0, 0], ["Nb", "2j", 0.2456, 0, 0.5], ["Nb", "2r", 0, 0.5, 0.1198], ["Nb", "2r", 0, 0.5, 0.3731], ["Nb", "4v", 0.5, 0.2522, 0.2424], ["Ga", "1f", 0.5, 0.5, 0], ["Sn", "1h", 0.5, 0.5, 0.5], ["Sn", "2q", 0, 0, 0.2496]], "relaxed_in": "r²SCAN", "starting_structure": "a calculated one from the Alexandria database"}, "values": {"plasma_frequency_eV": 3.03, "rms_fermi_velocity_1e5_m_per_s": 2.1, "resistivity_times_mean_free_path_1e-16_ohm_m2": 12.4, "lowest_plasma_frequency_eV": 3.0, "highest_plasma_frequency_eV": 3.07, "resistivity_times_mean_free_path_along_best_axis_1e-16_ohm_m2": 12.0, "resistivity_times_mean_free_path_along_worst_axis_1e-16_ohm_m2": 12.6}, "ground_state": {"method": "r²SCAN", "program": "dft", "energy_above_hull_meV_per_atom": 19, "magnetic_order": "none"}, "notes_on_the_results": {"notes": ["The plasma frequency is 3.07 eV along c, 3.01 along b and 3.00 along a, with a root mean square of 3.03. On their own k-mesh, these sums have 1.45 states per eV and atom at the Fermi level.", "The resistivity times λ is 12.0 × 10⁻¹⁶ Ω m² along c, 12.5 along a and 12.6 along b, with a harmonic mean of 12.4."]}, "run_times": {"this_property": ["r²SCAN single point with band energies, 11 runs (16 atoms, 180 k-points): from 13 s (bands at 60 k-points) to 52 s (bands at 320 k-points) on 16 vCPUs, summing to 6.9 min.", "BoltzTraP2, band interpolation and Boltzmann transport, 5 runs (16 atoms): from 3 s (15 bands, 60 irreducible k-points) to 34 s (16 bands, 2,197 irreducible k-points) on 4 vCPUs (AMD EPYC), summing to 52 s.", "Together these used 1.9 vCPU-hours."]}}